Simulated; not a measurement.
{"formula": "Nb2Co2AlBi", "space_group": "I-42d", "property": "orbital make-up of the electronic states", "method": {"name": "r²SCAN, with Löwdin's projections of the states", "program": "our DFT code", "known_error": "In our tests on 61 crystals, our DFT code and VASP agreed within 0.05 eV on a centre and 1 point on a share nine times in ten, but another choice of orbitals often changes a share by 10 to 60% of itself, and typically moves a centre by 0.1 eV, or by 0.3 for an early metal's d and 0.7 for a metal's p."}, "notes": ["Our DFT code projects the states on free atoms' orbitals, made orthogonal by Löwdin's method, and our own script averages over energy, so counts and shares are approximate.", "A shell's centre is the mean energy of the middle 80% of its filled states, over all its element's atoms, and its marks are the means around their 10% and 90% points. Its count includes its share of the bonds, so a formally empty shell has one too.", "Energies are from the valence-band top, and states are counted down to −12 eV, or −17 for Nb 4d, Al 3p, Bi 6s and Bi 6p. A shell may have gaps between its marks, so its centre is a mean and needn't be a level. Weight in a distant band can pull a mark far out, and the centre too.", "The shares of the highest filled and the lowest empty state are means over any states that are degenerate with them. Those within 0.3 eV can differ, since a flatter band nearby can outweigh that state.", "The rest of the states lies in shells that aren't named, such as most elements' outer s, or in no orbital, as between the atoms. Most metals' empty p shells aren't projected on, so their neighbours' counts and shares take in part of that weight.", "These states are calculated without spin–orbit coupling, which would split Bi 6p.", "The remaining notes are on the crystal's structure and ground state.", "r²SCAN puts the magnetic metals Cr, Fe and Co too low in energy beside many of their compounds, so one that has been made can seem unstable, most of all where that element is among its competing phases.", "In an intermetallic compound, boride, carbide or silicide of a transition metal, the gap in r²SCAN can be too wide as well as too narrow."], "structure": {"cell": {"a": 5.896, "c": 11.782}, "sites": [["Nb", "8c", 0, 0, 0.2409], ["Co", "8d", 0.2343, 0.25, 0.125], ["Al", "4a", 0, 0, 0], ["Bi", "4b", 0, 0, 0.5]], "relaxed_in": "r²SCAN", "starting_structure": "a calculated one from the Open Quantum Materials Database"}, "values": {"filled_shells": {"Nb 4d": {"electrons_per_atom": 4.3, "centre_eV": -1.97, "lower_mark_eV": -4.6, "upper_mark_eV": -0.4}, "Co 3d": {"electrons_per_atom": 7.9, "centre_eV": -1.56, "lower_mark_eV": -3.0, "upper_mark_eV": -0.6}, "Al 3p": {"electrons_per_atom": 2.4, "centre_eV": -2.0, "lower_mark_eV": -4.5, "upper_mark_eV": -0.3}, "Bi 6s": {"electrons_per_atom": 1.5, "centre_eV": -11.74, "lower_mark_eV": -12.2, "upper_mark_eV": -8.4}, "Bi 6p": {"electrons_per_atom": 3.5, "centre_eV": -3.49, "lower_mark_eV": -5.3, "upper_mark_eV": -0.8}}, "shares_within_0.3_eV_of_the_valence_band_top_percent": {"Co 3d": 42, "Nb 4d": 29, "Al 3p": 17, "Bi 6p": 5, "the rest": 6}, "shares_within_0.3_eV_of_the_conduction_band_bottom_percent": {"Nb 4d": 46, "Co 3d": 41, "Al 3p": 6, "Bi 6p": 4, "the rest": 2}, "shares_of_the_highest_filled_state_percent": {"Al 3p": 43, "Co 3d": 33, "Bi 6p": 11, "Nb 4d": 8, "the rest": 5}, "shares_of_the_lowest_empty_state_percent": {"Nb 4d": 90, "Co 3d": 7, "Al 3p": 2, "the rest": 2}}, "ground_state": {"method": "r²SCAN", "program": "our DFT code", "energy_above_hull_meV_per_atom": 144, "magnetic_order": "none"}, "run_times": {"this_property": ["Our DFT code, r²SCAN single point with density of states (12 atoms, 5×5×5 k-mesh, 11×11×11 k-mesh for the density of states): 29 s on 16 vCPUs (AMD EPYC)."]}}